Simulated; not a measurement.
{"formula": "BaCaAu2In", "space_group": "I-4m2", "property": "Bader charges", "method": {"name": "r²SCAN, with Bader's analysis of the density", "program": "our DFT code", "known_error": "In our tests on over 100 crystals, our DFT code's and VASP's mean charges of an element differed by 0.01 e in the median, and by about 0.3 e at most, in perchlorates, where our DFT code's match a calculation with all the electrons."}, "notes": ["A Bader charge is not an oxidation state: in a salt it's usually smaller, and in an alloy it also counts how the atoms share the space.", "Our own script averages the atoms' charges, and gives any maximum of the density on a bond between two like atoms of a non-metal or metalloid to those atoms.", "Electrons between the atoms, as in an electride, count as an atom's unless the density has a maximum there.", "The values leave out spin–orbit coupling."], "values": {"mean_charges_e": {"Ba": 1.3, "Ca": 1.34, "Au": -1.22, "In": -0.2}, "mean_basin_volumes_Å3": {"Ba": 28.8, "Ca": 14.6, "Au": 33.5, "In": 29.8}}, "structure": {"cell": {"a": 4.62, "c": 13.14}, "sites": [["Ba", "2a", 0, 0, 0], ["Ca", "2c", 0, 0.5, 0.25], ["Au", "4e", 0, 0, 0.3931], ["In", "2d", 0, 0.5, 0.75]], "relaxed_in": "r²SCAN", "starting_structure": "a calculated one from the Alexandria database"}, "ground_state": {"method": "r²SCAN", "program": "our DFT code", "energy_above_hull_meV_per_atom": 57, "magnetic_order": "none"}, "run_times": {"this_property": ["Our DFT code, r²SCAN single point with Bader charges (5 atoms, 800 k-points): 18 s on 4 vCPUs (AMD EPYC)."]}}